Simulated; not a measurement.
{"formula": "HgPdP2O7", "space_group": "C2/c", "property": "phonon spectrum", "method": {"name": "harmonic phonons by finite displacements in r²SCAN", "program": "The DFT code for the forces and phonopy 4.13 for the interpolation, with our own scripts for the force constants and sums", "known_error": "In our tests of r²SCAN on insulators without moments, the highest optical frequency at Γ, without any longitudinal shift, was typically 1.3% from the measured one (91 crystals) and the entropy at 298 K 1.2% (62), with nine in ten within about 6 and 4%, but one soft polar mode was 30% too low."}, "notes": ["The force constants are from frozen waves at 6 distinct wavevectors, on a superlattice that is at least 9 Å across.", "The LO–TO splitting is from Born charges and ε∞ found by perturbation theory with r²SCAN.", "On a superlattice under 10 Å across the displacements may be off by 5% or more, since it has few of the long waves on which they rest.", "The sums over the modes are given whether or not the crystal survives to each temperature, and leave out anharmonicity and thermal expansion.", "An instability between the calculated wavevectors could be missed, as could a weak one to a uniform strain.", "The Debye temperature is that of a Debye spectrum with the same mean frequency, and can lie far from the usual one, which rests on the sound waves.", "The dispersion's lines are in the reciprocal axes of the conventional cell, and run from Γ up to the wave that doubles the primitive cell. A point with * is interpolated, which is least sure for the lowest branches, and can make a real mode imaginary. At ζ = 0 the longitudinal modes have their shift for that direction. On a superlattice under 10 Å across, a low mode with * can be off by half or more, as one was in our test of HfVGe.", "Wavevectors q are in the reciprocal axes of the conventional cell.", "The values leave out spin–orbit coupling.", "The remaining notes are on the crystal's structure and ground state.", "In our tests on compounds of Rh, Ir, Pd, Pt or Au with oxygen or a halogen, the gap in r²SCAN was typically 30 to 50% narrower than HSE06's, which may itself be too wide."], "structure": {"cell": {"a": 14.308, "b": 4.903, "c": 8.886, "beta": 101.24}, "sites": [["Hg", "4c", 0.25, 0.25, 0], ["Pd", "4a", 0, 0, 0], ["P", "8f", 0.1011, 0.3649, 0.2761], ["O", "4e", 0, 0.5208, 0.25], ["O", "8f", 0.1047, 0.2212, 0.1247], ["O", "8f", 0.1069, 0.178, 0.4143], ["O", "8f", 0.1782, 0.4181, 0.7976]], "relaxed_in": "r²SCAN", "starting_structure": "a calculated one from the Materials Project"}, "values": {"has_imaginary_modes": false, "highest_frequency_cm-1": 1184, "optical_frequencies_at_gamma_cm-1": [35, 45, 48, 59, 63, 70, 86, 87, 104, 130, 135, 138, 156, 160, 164, 183, 185, 216, 217, 233, 239, 264, 282, 287, 289, 334, 339, 344, 365, 376, 420, 430, 446, 447, 452, 464, 488, 518, 524, 550, 555, 576, 586, 606, 621, 633, 654, 751, 751, 898, 900, 991, 997, 1030, 1044, 1046, 1058, 1059, 1084, 1097, 1103, 1113, 1179], "frequencies_at_zone_boundary_cm-1": {"q = (1/2, 1/2, 1/2)": [29, 39, 45, 54, 54, 64, 67, 75, 95, 96, 98, 120, 122, 127, 128, 145, 147, 168, 179, 183, 209, 215, 242, 250, 257, 269, 290, 296, 307, 327, 358, 363, 395, 422, 433, 438, 445, 460, 466, 472, 518, 523, 555, 563, 574, 582, 612, 617, 642, 650, 752, 754, 897, 898, 993, 996, 1032, 1032, 1057, 1060, 1075, 1083, 1099, 1128, 1136, 1180], "q = (0, 0, 1/2)": [32, 32, 34, 34, 60, 60, 84, 84, 88, 88, 100, 100, 106, 106, 135, 135, 158, 158, 187, 187, 212, 212, 247, 247, 266, 266, 304, 304, 314, 314, 363, 363, 410, 410, 433, 433, 453, 453, 469, 469, 524, 524, 555, 555, 585, 585, 615, 615, 645, 645, 751, 751, 899, 899, 994, 994, 1037, 1037, 1058, 1058, 1089, 1089, 1110, 1110, 1174, 1174], "q = (1, 0, 0)": [34, 40, 41, 43, 59, 61, 73, 80, 90, 91, 103, 106, 111, 125, 130, 139, 144, 157, 182, 182, 212, 216, 243, 255, 263, 280, 289, 314, 322, 323, 342, 371, 407, 418, 422, 442, 451, 457, 460, 463, 515, 521, 550, 566, 583, 589, 617, 633, 645, 647, 750, 753, 903, 922, 996, 1000, 1029, 1045, 1046, 1065, 1069, 1083, 1110, 1111, 1137, 1164], "q = (1, 0, 1/2)": [36, 36, 38, 38, 58, 58, 67, 67, 83, 83, 96, 96, 127, 127, 135, 135, 168, 168, 179, 179, 214, 214, 255, 255, 270, 270, 300, 300, 318, 318, 362, 362, 402, 402, 434, 434, 451, 451, 469, 469, 526, 526, 554, 554, 588, 588, 614, 614, 652, 652, 751, 751, 912, 912, 997, 997, 1033, 1033, 1059, 1059, 1084, 1084, 1111, 1111, 1149, 1149], "q = (1/2, 1/2, 0)": [36, 42, 44, 51, 53, 58, 62, 82, 87, 91, 103, 108, 125, 133, 136, 147, 148, 162, 168, 191, 213, 214, 238, 244, 255, 280, 282, 311, 317, 321, 338, 380, 400, 410, 420, 444, 445, 463, 464, 489, 517, 522, 548, 567, 574, 583, 596, 625, 646, 648, 751, 756, 893, 903, 993, 996, 1030, 1048, 1053, 1054, 1069, 1085, 1099, 1129, 1137, 1179]}, "dispersion_cm-1": {"(ζ, 0, 0)": {"ζ = 0": [0, 0, 0, 36, 45, 48, 59, 63, 70, 86, 87, 117, 135, 135, 138, 156, 160, 168, 184, 185, 216, 217, 233, 239, 264, 282, 287, 289, 334, 339, 344, 365, 376, 420, 430, 446, 447, 452, 466, 488, 519, 523, 550, 555, 586, 593, 606, 633, 641, 654, 751, 751, 900, 922, 991, 1000, 1030, 1046, 1047, 1058, 1059, 1097, 1103, 1113, 1135, 1179], "ζ = 1/2*": [20, 30, 38, 38, 50, 59, 67, 72, 75, 88, 89, 107, 120, 136, 140, 149, 156, 156, 182, 183, 213, 217, 238, 251, 259, 283, 288, 298, 329, 330, 341, 370, 396, 419, 422, 444, 450, 455, 465, 476, 517, 522, 550, 560, 588, 589, 611, 634, 642, 651, 751, 752, 901, 922, 993, 1000, 1030, 1045, 1046, 1061, 1062, 1095, 1104, 1112, 1136, 1172], "ζ = 1": [34, 40, 41, 43, 59, 61, 73, 80, 90, 91, 103, 106, 111, 125, 130, 139, 144, 157, 182, 182, 212, 216, 243, 255, 263, 280, 289, 314, 322, 323, 342, 371, 407, 418, 422, 442, 451, 457, 460, 463, 515, 521, 550, 566, 583, 589, 617, 633, 645, 647, 750, 753, 903, 922, 996, 1000, 1029, 1045, 1046, 1065, 1069, 1083, 1110, 1111, 1137, 1164]}, "(0, ζ, 0)": {"ζ = 0": [0, 0, 0, 35, 45, 51, 61, 63, 70, 86, 90, 104, 130, 135, 139, 156, 164, 164, 183, 185, 216, 217, 233, 239, 270, 282, 287, 289, 334, 339, 345, 365, 385, 420, 430, 446, 448, 452, 464, 492, 518, 523, 550, 555, 576, 586, 606, 621, 633, 658, 751, 760, 898, 900, 991, 997, 1044, 1046, 1051, 1059, 1061, 1084, 1097, 1113, 1172, 1179], "ζ = 1/2*": [35, 43, 49, 53, 56, 62, 67, 71, 88, 88, 96, 101, 132, 135, 143, 147, 148, 154, 173, 191, 212, 214, 240, 241, 258, 280, 282, 301, 320, 325, 342, 380, 391, 413, 424, 439, 452, 457, 467, 489, 516, 522, 548, 567, 576, 582, 596, 627, 640, 652, 751, 756, 893, 903, 993, 996, 1030, 1046, 1053, 1057, 1071, 1082, 1106, 1108, 1163, 1167], "ζ = 1": [34, 40, 41, 43, 59, 61, 73, 80, 90, 91, 103, 106, 111, 125, 130, 139, 144, 157, 182, 182, 212, 216, 243, 255, 263, 280, 289, 314, 322, 323, 342, 371, 407, 418, 422, 442, 451, 457, 460, 463, 515, 521, 550, 566, 583, 589, 617, 633, 645, 647, 750, 753, 903, 922, 996, 1000, 1029, 1045, 1046, 1065, 1069, 1083, 1110, 1111, 1137, 1164]}, "(0, 0, ζ)": {"ζ = 0": [0, 0, 0, 37, 45, 48, 59, 64, 70, 86, 87, 105, 130, 135, 138, 156, 160, 164, 183, 185, 216, 224, 233, 239, 264, 282, 287, 292, 334, 339, 344, 365, 376, 420, 433, 446, 447, 452, 470, 488, 521, 523, 550, 555, 585, 586, 606, 624, 633, 654, 751, 751, 899, 900, 991, 997, 1030, 1046, 1058, 1059, 1084, 1097, 1103, 1113, 1168, 1179], "ζ = 1/4*": [18, 27, 33, 41, 45, 58, 66, 67, 79, 82, 94, 102, 124, 128, 137, 146, 153, 164, 185, 185, 214, 218, 242, 242, 261, 277, 292, 300, 320, 330, 351, 371, 386, 423, 428, 442, 449, 454, 467, 481, 522, 524, 552, 555, 585, 585, 609, 622, 637, 651, 751, 751, 899, 900, 992, 996, 1032, 1043, 1058, 1059, 1086, 1093, 1106, 1112, 1170, 1177], "ζ = 1/2": [32, 32, 34, 34, 60, 60, 84, 84, 88, 88, 100, 100, 106, 106, 135, 135, 158, 158, 187, 187, 212, 212, 247, 247, 266, 266, 304, 304, 314, 314, 363, 363, 410, 410, 433, 433, 453, 453, 469, 469, 524, 524, 555, 555, 585, 585, 615, 615, 645, 645, 751, 751, 899, 899, 994, 994, 1037, 1037, 1058, 1058, 1089, 1089, 1110, 1110, 1174, 1174]}}, "density_of_states": {"bin_width_cm-1": 100, "percent_of_modes": [16, 14, 11, 8, 11, 9, 6, 3, 1, 5, 10, 6]}, "mean_frequency_cm-1": 469, "mean_frequency_by_element_cm-1": {"Hg": 87, "Pd": 188, "P": 627, "O": 519}, "debye_temperature_of_the_mean_frequency_K": 900, "widest_gap_cm-1": 133, "branch_groups": [{"branches": 20, "range_cm-1": [0, 191], "kinetic_energy_percent": {"O": 42, "Hg": 29, "Pd": 19, "P": 10}}, {"branches": 2, "range_cm-1": [209, 227], "kinetic_energy_percent": {"O": 57, "Pd": 34}}, {"branches": 18, "range_cm-1": [233, 492], "kinetic_energy_percent": {"O": 75, "P": 17}}, {"branches": 2, "range_cm-1": [515, 526], "kinetic_energy_percent": {"O": 85, "P": 14}}, {"branches": 8, "range_cm-1": [546, 658], "kinetic_energy_percent": {"O": 79, "P": 18}}, {"branches": 2, "range_cm-1": [748, 760], "kinetic_energy_percent": {"O": 50, "P": 49}}, {"branches": 2, "range_cm-1": [893, 923], "kinetic_energy_percent": {"O": 79, "P": 20}}, {"branches": 2, "range_cm-1": [991, 1001], "kinetic_energy_percent": {"O": 98}}, {"branches": 10, "range_cm-1": [1029, 1184], "kinetic_energy_percent": {"O": 64, "P": 36}}], "zero_point_energy_meV_per_atom": 87.3, "vibrational_free_energy_meV_per_atom": {"50 K": 87, "100 K": 84, "200 K": 73, "298 K": 55, "600 K": -30, "1000 K": -196}, "vibrational_entropy_J_per_K_mol_atoms": {"50 K": 2.9, "100 K": 7.0, "200 K": 14.2, "298 K": 20.2, "600 K": 33.6, "1000 K": 45.3}, "isochoric_heat_capacity_J_per_K_mol_atoms": {"50 K": 4.3, "100 K": 7.9, "200 K": 13.1, "298 K": 16.6, "600 K": 21.6, "1000 K": 23.6}, "isochoric_specific_heat_at_298_K_J_per_g_K": 0.379, "mean_on_site_force_constant_N_per_m": {"Hg": 187, "Pd": 341, "P": 965, "O": 361}, "rms_displacement_along_one_axis_at_298_K_Å": {"Hg": 0.12, "Pd": 0.098, "P": 0.097, "O": 0.132}, "rms_displacement_along_one_axis_at_0_K_Å": {"Hg": 0.038, "Pd": 0.038, "P": 0.043, "O": 0.064}, "rms_displacement_by_axis_at_298_K_Å": {"Hg": {"a": 0.104, "b": 0.142, "c": 0.111}, "Pd": {"a": 0.089, "b": 0.108, "c": 0.095}, "P": {"a": 0.093, "b": 0.105, "c": 0.091}, "O": {"a": 0.111, "b": 0.15, "c": 0.131}}}, "ground_state": {"method": "r²SCAN", "program": "dft", "energy_above_hull_meV_per_atom": 0, "magnetic_order": "none"}, "notes_on_the_results": {"notes": ["The optical frequencies at Γ are without the shift of the longitudinal modes, which takes none above the highest.", "The zone's boundary is listed only where a wave doubles the cell. The softest mode there has 62% of its kinetic energy on Hg and 19% on O. Hg moves furthest."]}, "run_times": {"this_property": ["r²SCAN single point, 164 runs: from 13 s (22 atoms, 96 k-points) to 56 s (44 atoms, 48 k-points) on 16 vCPUs (AMD EPYC), summing to 84 min.", "r²SCAN DFPT permittivity and Born charges with their ground state (22 atoms, 60 k-points, further k-points of its own for the field's response): 1.8 min on 16 vCPUs (Intel Xeon).", "phonopy, phonon spectrum and thermal properties from given force constants (22 atoms): 10 s on 4 vCPUs (AMD EPYC).", "phonopy, phonon density of states from given force constants (22 atoms): 5 s on 4 vCPUs (AMD EPYC).", "phonopy, phonon dispersion from given force constants (22 atoms): 2 s on 4 vCPUs (AMD EPYC).", "Together these used 23 vCPU-hours."]}}